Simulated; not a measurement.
{"formula": "KBeSnCl5", "space_group": "C2/c", "property": "orbital make-up of the electronic states", "method": {"name": "r²SCAN+rVV10, with Löwdin's projections of the states", "program": "our DFT code", "known_error": "In our tests on 61 crystals, our DFT code and VASP agreed within 0.05 eV on a centre and 1 point on a share nine times in ten, but another choice of orbitals often changes a share by 10 to 60% of itself, and typically moves a centre by 0.1 eV, or by 0.3 for an early metal's d and 0.7 for a metal's p."}, "notes": ["Our DFT code projects the states on free atoms' orbitals, made orthogonal by Löwdin's method, and our own script averages over energy, so counts and shares are approximate.", "A shell's centre is the mean energy of the middle 80% of its filled states, over all its element's atoms, and its marks are the means around their 10% and 90% points. Its count includes its share of the bonds, so a formally empty shell has one too.", "Energies are from the valence-band top, and states are counted down to −17 eV. A shell may have gaps between its marks, so its centre is a mean and needn't be a level. Weight in a distant band can pull a mark far out, and the centre too.", "The shares of the highest filled and the lowest empty state are means over any states that are degenerate with them. Those within 0.3 eV can differ, since a flatter band nearby can outweigh that state.", "The rest of the states lies in shells that aren't named, such as most elements' outer s, or in no orbital, as between the atoms. Most metals' empty p shells aren't projected on, so their neighbours' counts and shares take in part of that weight.", "These states are calculated without spin–orbit coupling, which would split Sn 5p.", "The remaining notes are on the crystal's structure and ground state.", "The gap of a halide in r²SCAN+rVV10 is typically 25 to 35% too narrow, by our tests."], "values": {"filled_shells": {"K 3p": {"electrons_per_atom": 6.0, "centre_eV": -12.83, "lower_mark_eV": -12.9, "upper_mark_eV": -12.8}, "Sn 5s": {"electrons_per_atom": 1.9, "centre_eV": -4.74, "lower_mark_eV": -7.6, "upper_mark_eV": -0.3}, "Sn 5p": {"electrons_per_atom": 1.3, "centre_eV": null, "lower_mark_eV": null, "upper_mark_eV": -2.6}, "Cl 3p": {"electrons_per_atom": 5.5, "centre_eV": -2.91, "lower_mark_eV": -4.7, "upper_mark_eV": -1.8}}, "shares_within_0.3_eV_of_the_valence_band_top_percent": {"Cl 3p": 62, "Sn 5s": 34, "Sn 5p": 1, "the rest": 4}, "shares_within_0.3_eV_of_the_conduction_band_bottom_percent": {"Sn 5p": 71, "Cl 3p": 10, "the rest": 18}, "shares_of_the_highest_filled_state_percent": {"Cl 3p": 63, "Sn 5s": 34, "the rest": 3}, "shares_of_the_lowest_empty_state_percent": {"Sn 5p": 74, "Cl 3p": 9, "the rest": 17}}, "structure": {"cell": {"a": 8.693, "b": 11.708, "c": 9.485, "beta": 113.97}, "sites": [["K", "4e", 0, 0.3632, 0.25], ["Be", "4e", 0, 0.6884, 0.25], ["Sn", "4a", 0, 0, 0], ["Cl", "4e", 0, 0.1089, 0.25], ["Cl", "8f", 0.1265, 0.2141, 0.6548], ["Cl", "8f", 0.1597, 0.4133, 0.9249]], "relaxed_in": "r²SCAN+rVV10", "starting_structure": "a calculated one from the Alexandria database"}, "ground_state": {"method": "r²SCAN+rVV10", "program": "our DFT code", "energy_above_hull_meV_per_atom": 65, "magnetic_order": "none"}, "notes_on_the_results": {"notes": ["Part of Sn 5p lies far down, among the s bands, which pull its lower mark down to −15.2 eV, and can pull its centre too, which comes out at −5.24 eV, so neither is given as a value.", "The highest energy at which K 3p holds most of the states is −12.74 eV, and the next band begins 5.60 eV above that."]}, "run_times": {"this_property": ["Our DFT code, r²SCAN+rVV10 single point with density of states (16 atoms, 48 k-points, 567-point k-mesh for the density of states): 44 s on 16 vCPUs (Intel Xeon)."]}}